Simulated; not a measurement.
{"formula": "La3Pt7Cu2", "space_group": "R-3m", "property": "plasma frequency and Fermi velocity", "method": {"name": "r²SCAN", "program": "The DFT code and BoltzTraP2 26.3.1", "known_error": "In our tests on 28 metals, its plasma frequencies missed the measured ones by 13% in the median and were mostly too high, most of all in the magnets Fe and FeSn, at 1.7 and 2.6 times the measured."}, "notes": ["BoltzTraP2 interpolated the bands from 290 irreducible k-points. The sums over the Fermi surface are at 300 K, without spin–orbit coupling. The plasma frequency is Drude's, unscreened. All electrons are taken to have one mean free path λ, which isn't calculated. Correlations that make electrons heavier are left out."], "structure": {"cell": {"a": 5.483, "c": 25.825}, "sites": [["La", "3a", 0, 0, 0], ["La", "6c", 0, 0, 0.1394], ["Pt", "3b", 0, 0, 0.5], ["Pt", "18h", 0.1656, 0.8344, 0.2538], ["Cu", "6c", 0, 0, 0.3333]], "relaxed_in": "r²SCAN", "starting_structure": "a calculated one from the Alexandria database"}, "values": {"plasma_frequency_eV": 2.79, "rms_fermi_velocity_1e5_m_per_s": 3.19, "resistivity_times_mean_free_path_1e-16_ohm_m2": 21.8, "lowest_plasma_frequency_eV": 2.67, "highest_plasma_frequency_eV": 3.03, "resistivity_times_mean_free_path_along_best_axis_1e-16_ohm_m2": 20.1, "resistivity_times_mean_free_path_along_worst_axis_1e-16_ohm_m2": 22.7}, "ground_state": {"method": "r²SCAN", "program": "dft", "energy_above_hull_meV_per_atom": 13, "magnetic_order": "none"}, "notes_on_the_results": {"notes": ["The plasma frequency is 2.67 eV in the ab plane and 3.03 along c, with a root mean square of 2.79. On their own k-mesh, these sums have 0.55 states per eV and atom at the Fermi level.", "The resistivity times λ is 22.7 × 10⁻¹⁶ Ω m² in the ab plane and 20.1 along c, with a harmonic mean of 21.8."]}, "run_times": {"this_property": ["r²SCAN single point with band energies (12 atoms, 196 k-points, bands at 48 k-points): 27 s on 4 vCPUs (AMD EPYC).", "r²SCAN single point with band energies, 4 runs (12 atoms, 196 k-points): from 8 s (bands at 98 k-points) to 62 s (bands at 320 k-points) on 16 vCPUs, summing to 2.0 min.", "BoltzTraP2, band interpolation and Boltzmann transport, 3 runs (12 atoms, 8 bands): from 3 s (48 irreducible k-points) to 3 s (290 irreducible k-points) on 4 vCPUs (Intel Xeon), summing to 9 s.", "Together these used 34 vCPU-minutes."]}}